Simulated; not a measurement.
{"formula": "PF5", "space_group": "I4/m", "property": "electronic permittivity and Born charges", "method": {"name": "HSE06 perturbation theory, with the ions held, on the structure from r²SCAN+rVV10", "program": "dft", "known_error": "In our tests of HSE06 on 19 crystals without moments, the electronic permittivity was typically 2% from the measured one, and at worst 35% too low."}, "notes": ["The indices and the reflectance, at normal incidence, hold well below the gap and above the vibrations, and the polarisability is by Clausius and Mossotti's relation. A single permittivity is a mean over directions, and the single index and the reflectance follow from the mean electronic permittivity. The principal indices are listed lowest first, and the birefringence is their spread.", "Tensors have x along a and y in the plane of a and b, and a Born tensor is that of the atom at its site's listed position, with a row for each direction of the field. An element's sites are numbered in the structure's order.", "The remaining notes are on the crystal's structure and ground state.", "The gap of a halide in r²SCAN+rVV10 is typically 25 to 35% too narrow, by our tests."], "caution": "Some of these results are doubtful; see the notes after them.", "structure": {"cell": {"a": 6.125, "c": 3.584}, "sites": [["P", "2a", 0, 0, 0], ["F", "2b", 0, 0, 0.5], ["F", "8h", 0.0617, 0.2473, 0]], "relaxed_in": "r²SCAN+rVV10", "starting_structure": "a guess, made by putting other elements into another crystal's structure, and relaxing or resizing it with learned potentials"}, "values": {"electronic_permittivity": 1.94, "refractive_index": 1.39, "principal_refractive_indices": [1.371, 1.371, 1.44], "birefringence": 0.069, "reflectance_below_the_gap": 0.027, "electronic_polarisability_Å3_per_formula_unit": 3.84, "electronic_permittivity_tensor": [[1.88, 0, 0], [0, 1.88, 0], [0, 0, 2.07]], "born_charges_e": [{"site": "P", "mean": 4.23, "tensor": [[3.66, 0, 0], [0, 3.66, 0], [0, 0, 5.39]]}, {"site": "F1", "mean": -1.25, "tensor": [[-0.45, 0, 0], [0, -0.45, 0], [0, 0, -2.83]]}, {"site": "F2", "mean": -0.75, "tensor": [[-0.6, -0.13, 0], [-0.13, -1.01, 0], [0, 0, -0.64]]}]}, "ground_state": {"method": "r²SCAN+rVV10", "program": "dft", "energy_above_hull_meV_per_atom": 131, "magnetic_order": "none"}, "notes_on_the_results": {"notes": ["The structure's stability wasn't tested in HSE06. In r²SCAN+rVV10 a vibration at Γ is imaginary, at 400i cm⁻¹.", "The remaining notes are on the crystal's structure and ground state.", "The crystal lies 131 meV per atom above another structure of this formula, one from the Materials Project in space group P6_3/mmc, made of separate PF₅ molecules."]}, "run_times": {"this_property": ["HSE06 single point (6 atoms, 32 k-points): 5 s on 16 vCPUs (Intel Xeon).", "HSE06 DFPT permittivity and Born charges with their ground state (6 atoms, 32 k-points, further k-points of its own for the field's response): 7 s on 16 vCPUs (Intel Xeon).", "Together these used 3.2 vCPU-minutes."]}}